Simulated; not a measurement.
{"formula": "CaAl2Sb2O7", "space_group": "R32", "property": "Seebeck coefficient against doping and temperature", "of": {"carriers": "holes"}, "method": {"name": "Boltzmann equation at a constant relaxation time, on r²SCAN's bands with spin–orbit coupling", "program": "The DFT code and BoltzTraP2 26.3.1", "known_error": "In our only tests with gaps over 1 eV in r²SCAN, on three oxides and TiCoSb, whose gaps reach 2.2 eV, it fell short of all 14 measured coefficients, typically by a third."}, "notes": ["BoltzTraP2 interpolated the bands from 169 k-points that symmetry leaves distinct, and misses further points near the edges by about 1 meV.", "Each mass is that of one parabolic band with as many holes and the same conductivity or Seebeck coefficient.", "The values without an axis are for grains of all orientations side by side.", "While one sign of carrier conducts, the coefficient depends on how the relaxation time changes with energy, and not on its length. The second set of values has scattering in proportion to the density of states, which in doped crystals missed measurements by more, nearly always falling short, and sometimes had the wrong sign.", "Doping only moves the Fermi level in the static crystal's bands, which is crude at 10²¹ per cm³. Phonon drag and polarons are left out, and whether the crystal can be so doped or so heated isn't calculated.", "The remaining notes are on the crystal's structure and ground state.", "The gap in r²SCAN is typically 20 to 30% too narrow, by our tests."], "caution": "Some of these results are doubtful; see the notes after them.", "structure": {"cell": {"a": 5.271, "c": 22.7}, "sites": [["Ca", "3a", 0, 0, 0], ["Al", "6c", 0, 0, 0.4239], ["Sb", "6c", 0, 0, 0.2221], ["O", "3b", 0, 0, 0.5], ["O", "18f", -0.0004, 0.6311, 0.0654]], "relaxed_in": "r²SCAN", "starting_structure": "a calculated one, made by putting other elements into a structure from the Materials Project or the Crystallography Open Database and relaxing it with the learned potential PET-OMat"}, "values": {"net_doping_per_cm3": [1e+18, 1e+19, 1e+20, 1e+21], "seebeck_coefficient_microvolt_per_K": {"300 K": [608, 411, 223, 87], "600 K": [731, 533, 338, 166], "900 K": [801, 603, 406, 220]}, "seebeck_coefficient_with_scattering_by_density_of_states_microvolt_per_K": {"300 K": [536, 339, 152, 8], "600 K": [645, 447, 252, 81], "900 K": [726, 528, 332, 155]}, "seebeck_coefficient_by_axis_microvolt_per_K": {"a": {"300 K": [595, 397, 208, 62], "600 K": [718, 520, 326, 163], "900 K": [816, 618, 422, 246]}, "c": {"300 K": [616, 419, 230, 96], "600 K": [736, 538, 343, 168], "900 K": [794, 596, 399, 208]}}, "conductivity_over_relaxation_time_1e18_per_ohm_m_s": {"300 K": [0.012, 0.12, 1.1, 7.8], "600 K": [0.0073, 0.073, 0.71, 5.6], "900 K": [0.0051, 0.051, 0.5, 4.5]}, "conductivity_over_relaxation_time_by_axis_1e18_per_ohm_m_s": {"a": {"300 K": [0.0062, 0.062, 0.57, 3.3], "600 K": [0.0033, 0.033, 0.32, 2.4], "900 K": [0.0024, 0.023, 0.23, 2.0]}, "c": {"300 K": [0.023, 0.23, 2.2, 17], "600 K": [0.015, 0.15, 1.5, 12], "900 K": [0.011, 0.11, 1.1, 9.3]}}, "fermi_level_below_the_valence_band_top_eV": {"300 K": [-0.12, -0.06, 0.01, 0.11], "600 K": [-0.31, -0.19, -0.07, 0.06], "900 K": [-0.54, -0.36, -0.18, 0.01]}, "conductivity_mass_in_electron_masses": {"300 K": [2.4, 2.4, 2.5, 3.6], "600 K": [3.9, 3.9, 4.0, 5.0], "900 K": [5.5, 5.5, 5.6, 6.3]}, "seebeck_mass_in_electron_masses": {"300 K": [2.4, 2.4, 2.5, 3.0], "600 K": [3.1, 3.1, 3.2, 3.6], "900 K": [3.6, 3.6, 3.6, 3.8]}, "highest_power_factor_over_relaxation_time_1e10_W_per_m_K2_s": {"300 K": 6.5, "600 K": 16, "900 K": 22}, "doping_at_that_power_factor_per_cm3": {"300 K": 3e+20, "600 K": 1e+21, "900 K": 1e+21}, "seebeck_coefficient_at_that_power_factor_microvolt_per_K": {"300 K": 139, "600 K": 166, "900 K": 220}, "gap_of_these_bands_eV": 3.66}, "ground_state": {"method": "r²SCAN", "program": "dft", "energy_above_hull_meV_per_atom": 54, "magnetic_order": "none"}, "notes_on_the_results": {"notes": ["The bands have a gap of 3.66 eV, against a gap of 3.67 eV without spin–orbit coupling.", "Within 0.3 eV of their top, the valence bands have maxima at Γ (one valley) and at a point near k = (0.29, 0.36, 1) (2 valleys, in one spin–orbit branch, 0.26 eV lower). Here k is in the reciprocal axes of the conventional cell. Valleys with a barrier of under 15 meV between them count as one. Where the coupling parts the spins, a valley that is named for a point may lie beside it.", "The highest power factor is sought among the dopings of 10¹⁷ to 10²¹ per cm³ that give the coefficient the carriers' own sign, and leave the Fermi level within 0.5 eV of the gap. At 600 and 900 K it is still rising at one of those limits."]}, "run_times": {"this_property": ["r²SCAN+SOC single point with band energies, 3 runs (12 atoms, 49 k-points): from 21 s (bands at 28 k-points) to 38 s (bands at 68 k-points) on 16 vCPUs (Intel Xeon), summing to 93 s.", "BoltzTraP2, band interpolation and Boltzmann transport (12 atoms, 12 bands, 169 irreducible k-points): 8 s on 4 vCPUs (AMD EPYC).", "BoltzTraP2, band interpolation and search for valleys (12 atoms, 12 bands, 169 irreducible k-points): 3 s on 4 vCPUs (AMD EPYC).", "Together these used 26 vCPU-minutes."]}}